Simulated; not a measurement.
{"formula": "La4Ga2N", "space_group": "C2/m", "property": "relaxed structure and formation energy", "method": {"name": "r²SCAN", "program": "dft", "known_error": "On alloys and other crystals with few anions or none in our tests, it missed measured formation enthalpies by 0.05 eV per atom and volumes by 1.5% on average. Its competing phases and elements may have used any of our builds. Put on one zero, their energies agreed within 0.13 meV per atom in nine of ten, but about one magnetic run in fifty ended in another state."}, "notes": ["The hull is built from a list of measured and predicted phases of these elements, in the same method. Most of those were relaxed by a learned potential and then loosely by DFT, which in a few left the potential's cell as it was.", "The states at the Fermi level are averaged over about 0.1 eV.", "A label such as La1 counts that element's sites, in the structure's order.", "The formation energy is relative to double hcp La, α-Ga and N₂ molecules.", "Our list of phases has no other structure of this formula, so none was compared."], "caution": "Some of these results are doubtful; see the notes after them.", "structure": {"cell": {"a": 13.074, "b": 3.91, "c": 8.958, "beta": 125.59}, "sites": [["La", "4i", 0.0856, 0, 0.343], ["La", "4i", 0.3473, 0, 0.9306], ["Ga", "4i", 0.3859, 0, 0.3391], ["N", "2a", 0, 0, 0]], "relaxed_in": "r²SCAN", "before_relaxation": {"source": "a calculated one from the Alexandria database", "space_group": "C2/m", "cell": {"a": 12.782, "b": 3.87, "c": 8.957, "beta": 123.87}, "sites": [["La", "4i", 0.0835, 0, 0.3319], ["La", "4i", 0.3465, 0, 0.9347], ["Ga", "4i", 0.3827, 0, 0.3442], ["N", "2a", 0, 0, 0]]}}, "values": {"formation_energy_eV_per_atom": -0.821, "energy_above_hull_meV_per_atom": 59, "cohesive_energy_eV_per_atom": 4.56, "band_gap_eV": 0.0, "states_at_fermi_level_per_eV_per_atom": 0.67, "unenhanced_sommerfeld_coefficient_mJ_per_K2_per_mol_of_atoms": 1.58, "density_g_per_cm3": 6.32, "volume_Å3_per_atom": 26.6, "magnetic_order": "antiferromagnetic", "kind_of_order_is_decided_in_this_method": true, "net_moment_μB_per_formula_unit": 0.0, "dimensions_of_bonding": 3, "is_polar": false, "nearest_neighbours_Å": {"La–N": 2.59, "Ga–Ga": 2.68}, "neighbours": {"La1": "1 N at 2.59 Å, 4 Ga (2 at 3.25 and 2 at 3.29 Å) and 8 La at 3.62 to 4.02 Å [1 more Ga at 3.95 Å]", "La2": "2 N at 2.60 Å (98° apart), 3 Ga (2 at 3.22 and 1 at 3.39 Å) and 9 La at 3.42 to 3.94 Å", "Ga": "1 Ga at 2.68 Å and 7 La at 3.22 to 3.39 Å", "N": "6 La (2 at 2.59 and 4 at 2.60 Å) [NLa₆ octahedron, angles 82 to 98°]"}, "lowest_mixture_of_other_formulas": [{"formula": "La3GaN", "space_group": "Pm-3m", "share_of_atoms": 0.714, "formation_energy_eV_per_atom": -0.955, "structure_is_by_analogy": true}, {"formula": "LaGa", "space_group": "Cmcm", "share_of_atoms": 0.286, "formation_energy_eV_per_atom": -0.69, "structure_is_from": "the Materials Project"}], "energy_above_that_mixture_meV_per_atom": 59}, "notes_on_the_results": {"notes": ["DFT reaches this structure both by itself and after a learned potential has taken the relaxation's first steps. No distortion of lower symmetry was looked for, except any that an order of spins or orbitals brings, so the crystal may be unstable against one.", "Only some starts reach its moments, and DFT often gives such a metal moments that the real one lacks, so this one's may not be real."]}, "run_times": {"relaxation_and_ground_state": ["The learned potential PET-MAD, first guess at the structure, which DFT may not use (7 atoms): 16 s on 4 vCPUs (AMD EPYC).", "r²SCAN single point, 15 runs (7 atoms): from 8 s (200 k-points, light settings) to 89 s (200 k-points, spin-polarised, light settings) on 4 vCPUs (AMD EPYC), summing to 6.5 min.", "r²SCAN single point, 12 runs: from 10 s (7 atoms, 540 k-points) to 74 s (14 atoms, 288 k-points, spin-polarised) on 16 vCPUs (AMD EPYC), summing to 5.0 min.", "r²SCAN relaxation, 5 runs: from 15 s (7 atoms, 240 k-points, 6 steps) to 49 s (14 atoms, 120 k-points, spin-polarised, 5 steps) on 16 vCPUs (AMD EPYC), summing to 2.0 min.", "r²SCAN single point with band energies (14 atoms, 288 k-points, bands at 357 k-points, spin-polarised): 2.3 min on 16 vCPUs (AMD EPYC).", "Together these used 2.9 vCPU-hours."]}}